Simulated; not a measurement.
{"formula": "Lu2TiO5", "space_group": "Pnma", "property": "infrared spectrum", "method": {"name": "r²SCAN, from the harmonic vibrations at Γ and the Born charges", "program": "dft", "known_error": "In our tests of r²SCAN on 200 measured infrared and Raman lines of 41 crystals, half of the frequencies were within 1.6% and nine in ten within 7%, soft ones worst, but no intensity was compared with a measurement."}, "notes": ["By symmetry, the optical modes are 16Ag + 8B1g + 16B2g + 8B3g, seen in Raman spectra alone; 15B1u + 7B2u + 15B3u, seen in infrared spectra alone; and 8Au, seen in neither.", "Only a few kinds of bond are examined in naming a mode's motion, so it may also stretch others.", "The lines are at their harmonic, transverse frequencies. Stability away from Γ wasn't calculated. Intensities are areas, averaged over directions and for a mole of the formula as it's written. A relative one has the largest as 100, and is null where symmetry forbids the line. Brackets give the direction of the field that is absorbed. Only the main shares of the kinetic energy are given.", "The remaining notes are on the crystal's structure and ground state.", "In a wide-gap oxide of Ti, V, Nb, Ta, Mo or W, the gap in r²SCAN is typically 0 to 15% below the measured edge of absorption, by our tests."], "caution": "The crystal's structure or ground state is in some doubt; see the notes after the results.", "structure": {"cell": {"a": 10.167, "b": 3.612, "c": 11.136}, "sites": [["Lu", "4c", 0.1203, 0.25, 0.2249], ["Lu", "4c", 0.1354, 0.25, 0.556], ["Ti", "4c", 0.1692, 0.25, 0.883], ["O", "4c", 0.2246, 0.25, 0.0458], ["O", "4c", 0.2504, 0.25, 0.7295], ["O", "4c", 0.2635, 0.25, 0.3856], ["O", "4c", 0.4947, 0.25, 0.106], ["O", "4c", 0.4991, 0.25, 0.6523]], "relaxed_in": "r²SCAN", "starting_structure": "a calculated one from the Materials Project"}, "values": {"infrared_active_lines": 37, "strongest_line_cm-1": 346, "its_intensity_km_per_mol": 1344, "total_intensity_km_per_mol": 7740, "highest_polar_longitudinal_frequency_cm-1": 889, "lines": [{"frequency_cm-1": 73, "symmetry": "Ag", "relative_intensity": null, "raman_active": true, "kinetic_energy": "Lu 72%, O 16%"}, {"frequency_cm-1": 75, "symmetry": "Ag", "relative_intensity": null, "raman_active": true, "kinetic_energy": "Lu 80%"}, {"frequency_cm-1": 78, "symmetry": "B3g", "relative_intensity": null, "raman_active": true, "kinetic_energy": "Lu 86%"}, {"frequency_cm-1": 80, "symmetry": "Au", "relative_intensity": null, "raman_active": false, "kinetic_energy": "Lu 93%"}, {"frequency_cm-1": 83, "symmetry": "B1u (∥ c)", "relative_intensity": 0, "raman_active": false, "kinetic_energy": "Lu 88%"}, {"frequency_cm-1": 85, "symmetry": "B2g", "relative_intensity": null, "raman_active": true, "kinetic_energy": "Lu 81%"}, {"frequency_cm-1": 86, "symmetry": "B1g", "relative_intensity": null, "raman_active": true, "kinetic_energy": "Lu 82%"}, {"frequency_cm-1": 98, "symmetry": "Au", "relative_intensity": null, "raman_active": false, "kinetic_energy": "Lu 95%"}, {"frequency_cm-1": 99, "symmetry": "B3u (∥ a)", "relative_intensity": 0, "raman_active": false, "kinetic_energy": "Lu 93%"}, {"frequency_cm-1": 101, "symmetry": "B1g", "relative_intensity": null, "raman_active": true, "kinetic_energy": "Lu 96%"}, {"frequency_cm-1": 102, "symmetry": "B2u (∥ b)", "relative_intensity": 0, "raman_active": false, "kinetic_energy": "Lu 95%"}, {"frequency_cm-1": 106, "symmetry": "Ag", "relative_intensity": null, "raman_active": true, "kinetic_energy": "Lu 92%"}, {"frequency_cm-1": 106, "symmetry": "B3g", "relative_intensity": null, "raman_active": true, "kinetic_energy": "Lu 97%"}, {"frequency_cm-1": 111, "symmetry": "B3u (∥ a)", "relative_intensity": 0, "raman_active": false, "kinetic_energy": "Lu 85%"}, {"frequency_cm-1": 120, "symmetry": "B1u (∥ c)", "relative_intensity": 0, "raman_active": false, "kinetic_energy": "Lu 78%, O 17%"}, {"frequency_cm-1": 121, "symmetry": "B2g", "relative_intensity": null, "raman_active": true, "kinetic_energy": "Lu 88%"}, {"frequency_cm-1": 136, "symmetry": "B2g", "relative_intensity": null, "raman_active": true, "kinetic_energy": "Lu 82%"}, {"frequency_cm-1": 139, "symmetry": "B3u (∥ a)", "relative_intensity": 0, "raman_active": false, "kinetic_energy": "Lu 83%"}, {"frequency_cm-1": 156, "symmetry": "B2g", "relative_intensity": null, "raman_active": true, "kinetic_energy": "Lu 92%"}, {"frequency_cm-1": 157, "symmetry": "B1u (∥ c)", "relative_intensity": 1, "raman_active": false, "kinetic_energy": "Lu 93%"}, {"frequency_cm-1": 166, "symmetry": "B3g", "relative_intensity": null, "raman_active": true, "kinetic_energy": "Ti 71%, O 19%"}, {"frequency_cm-1": 167, "symmetry": "Au", "relative_intensity": null, "raman_active": false, "kinetic_energy": "Ti 78%, O 21%"}, {"frequency_cm-1": 171, "symmetry": "Ag", "relative_intensity": null, "raman_active": true, "kinetic_energy": "Lu 69%, O 25%"}, {"frequency_cm-1": 173, "symmetry": "B2u (∥ b)", "relative_intensity": 0, "raman_active": false, "kinetic_energy": "Ti 63%, Lu 22%"}, {"frequency_cm-1": 178, "symmetry": "B1g", "relative_intensity": null, "raman_active": true, "kinetic_energy": "Ti 69%, Lu 18%"}, {"frequency_cm-1": 189, "symmetry": "Ag", "relative_intensity": null, "raman_active": true, "kinetic_energy": "O 47%, Lu 37%, Ti 16%"}, {"frequency_cm-1": 200, "symmetry": "B3u (∥ a)", "relative_intensity": 6, "raman_active": false, "kinetic_energy": "O 59%, Lu 24%, Ti 17%"}, {"frequency_cm-1": 210, "symmetry": "B1u (∥ c)", "relative_intensity": 16, "raman_active": false, "kinetic_energy": "O 74%, Lu 22%"}, {"frequency_cm-1": 218, "symmetry": "B2g", "relative_intensity": null, "raman_active": true, "kinetic_energy": "O 48%, Lu 37%"}, {"frequency_cm-1": 228, "symmetry": "B1u (∥ c)", "relative_intensity": 0, "raman_active": false, "kinetic_energy": "O 48%, Ti 34%, Lu 18%"}, {"frequency_cm-1": 233, "symmetry": "B3u (∥ a)", "relative_intensity": 33, "raman_active": false, "kinetic_energy": "O 50%, Lu 26%, Ti 23%"}, {"frequency_cm-1": 234, "symmetry": "B2g", "relative_intensity": null, "raman_active": true, "kinetic_energy": "O 73%, Ti 22%"}, {"frequency_cm-1": 238, "symmetry": "Ag", "relative_intensity": null, "raman_active": true, "kinetic_energy": "O 56%, Ti 24%, Lu 20%"}, {"frequency_cm-1": 247, "symmetry": "B1u (∥ c)", "relative_intensity": 9, "raman_active": false, "kinetic_energy": "O 59%, Ti 27%"}, {"frequency_cm-1": 254, "symmetry": "Ag", "relative_intensity": null, "raman_active": true, "kinetic_energy": "O 63%, Ti 23%"}, {"frequency_cm-1": 260, "symmetry": "B2u (∥ b)", "relative_intensity": 57, "raman_active": false, "kinetic_energy": "O 93%"}, {"frequency_cm-1": 265, "symmetry": "Au", "relative_intensity": null, "raman_active": false, "kinetic_energy": "O 93%"}, {"frequency_cm-1": 273, "symmetry": "B2g", "relative_intensity": null, "raman_active": true, "kinetic_energy": "O 61%, Ti 39%"}, {"frequency_cm-1": 276, "symmetry": "Ag", "relative_intensity": null, "raman_active": true, "kinetic_energy": "O 86%"}, {"frequency_cm-1": 280, "symmetry": "B3u (∥ a)", "relative_intensity": 0, "raman_active": false, "kinetic_energy": "O 59%, Ti 39%"}, {"frequency_cm-1": 289, "symmetry": "B3g", "relative_intensity": null, "raman_active": true, "kinetic_energy": "O 94%"}, {"frequency_cm-1": 294, "symmetry": "B2g", "relative_intensity": null, "raman_active": true, "kinetic_energy": "O 70%, Ti 27%"}, {"frequency_cm-1": 295, "symmetry": "B1g", "relative_intensity": null, "raman_active": true, "kinetic_energy": "O 97%"}, {"frequency_cm-1": 302, "symmetry": "Au", "relative_intensity": null, "raman_active": false, "kinetic_energy": "O 93%"}, {"frequency_cm-1": 306, "symmetry": "B3u (∥ a)", "relative_intensity": 19, "raman_active": false, "kinetic_energy": "O 95%"}, {"frequency_cm-1": 310, "symmetry": "B2u (∥ b)", "relative_intensity": 2, "raman_active": false, "kinetic_energy": "O 95%"}, {"frequency_cm-1": 313, "symmetry": "B1u (∥ c)", "relative_intensity": 38, "raman_active": false, "kinetic_energy": "O 87%"}, {"frequency_cm-1": 317, "symmetry": "B3g", "relative_intensity": null, "raman_active": true, "kinetic_energy": "O 93%"}, {"frequency_cm-1": 332, "symmetry": "B1g", "relative_intensity": null, "raman_active": true, "kinetic_energy": "O 96%"}, {"frequency_cm-1": 337, "symmetry": "B1u (∥ c)", "relative_intensity": 0, "raman_active": false, "kinetic_energy": "O 98%"}, {"frequency_cm-1": 341, "symmetry": "B3u (∥ a)", "relative_intensity": 0, "raman_active": false, "kinetic_energy": "O 86%"}, {"frequency_cm-1": 346, "symmetry": "B2u (∥ b)", "relative_intensity": 100, "raman_active": false, "kinetic_energy": "O 84%"}, {"frequency_cm-1": 358, "symmetry": "B3u (∥ a)", "relative_intensity": 1, "raman_active": false, "kinetic_energy": "O 96%"}, {"frequency_cm-1": 370, "symmetry": "B3g", "relative_intensity": null, "raman_active": true, "kinetic_energy": "O 89%"}, {"frequency_cm-1": 389, "symmetry": "Au", "relative_intensity": null, "raman_active": false, "kinetic_energy": "O 92%"}, {"frequency_cm-1": 391, "symmetry": "Ag", "relative_intensity": null, "raman_active": true, "kinetic_energy": "O 98%"}, {"frequency_cm-1": 393, "symmetry": "B2g", "relative_intensity": null, "raman_active": true, "kinetic_energy": "O 94%"}, {"frequency_cm-1": 395, "symmetry": "B1u (∥ c)", "relative_intensity": 12, "raman_active": false, "kinetic_energy": "O 76%, Ti 23%"}, {"frequency_cm-1": 397, "symmetry": "B1g", "relative_intensity": null, "raman_active": true, "kinetic_energy": "O 93%"}, {"frequency_cm-1": 405, "symmetry": "Ag", "relative_intensity": null, "raman_active": true, "kinetic_energy": "O 95%"}, {"frequency_cm-1": 406, "symmetry": "B2g", "relative_intensity": null, "raman_active": true, "kinetic_energy": "O 91%"}, {"frequency_cm-1": 412, "symmetry": "B3u (∥ a)", "relative_intensity": 18, "raman_active": false, "kinetic_energy": "O 91%"}, {"frequency_cm-1": 437, "symmetry": "B1g", "relative_intensity": null, "raman_active": true, "kinetic_energy": "O 97%"}, {"frequency_cm-1": 441, "symmetry": "Au", "relative_intensity": null, "raman_active": false, "kinetic_energy": "O 96%"}, {"frequency_cm-1": 457, "symmetry": "B2g", "relative_intensity": null, "raman_active": true, "kinetic_energy": "O 87%"}, {"frequency_cm-1": 457, "symmetry": "B1u (∥ c)", "relative_intensity": 53, "raman_active": false, "kinetic_energy": "O 61%, Ti 38%"}, {"frequency_cm-1": 460, "symmetry": "Ag", "relative_intensity": null, "raman_active": true, "kinetic_energy": "O 69%, Ti 30%"}, {"frequency_cm-1": 481, "symmetry": "B2u (∥ b)", "relative_intensity": 6, "raman_active": false, "kinetic_energy": "O 99%"}, {"frequency_cm-1": 482, "symmetry": "B3g", "relative_intensity": null, "raman_active": true, "kinetic_energy": "O 99%"}, {"frequency_cm-1": 485, "symmetry": "B1u (∥ c)", "relative_intensity": 8, "raman_active": false, "kinetic_energy": "O 90%"}, {"frequency_cm-1": 485, "symmetry": "Ag", "relative_intensity": null, "raman_active": true, "kinetic_energy": "O 92%"}, {"frequency_cm-1": 500, "symmetry": "B2g", "relative_intensity": null, "raman_active": true, "kinetic_energy": "O 96%"}, {"frequency_cm-1": 506, "symmetry": "B3u (∥ a)", "relative_intensity": 9, "raman_active": false, "kinetic_energy": "O 86%"}, {"frequency_cm-1": 516, "symmetry": "Ag", "relative_intensity": null, "raman_active": true, "kinetic_energy": "O 85%"}, {"frequency_cm-1": 525, "symmetry": "B1u (∥ c)", "relative_intensity": 0, "raman_active": false, "kinetic_energy": "O 98%"}, {"frequency_cm-1": 529, "symmetry": "B2g", "relative_intensity": null, "raman_active": true, "kinetic_energy": "O 95%"}, {"frequency_cm-1": 562, "symmetry": "B3u (∥ a)", "relative_intensity": 0, "raman_active": false, "kinetic_energy": "O 94%"}, {"frequency_cm-1": 584, "symmetry": "Ag", "relative_intensity": null, "raman_active": true, "kinetic_energy": "O 87%", "motion": "stretches Ti–O"}, {"frequency_cm-1": 584, "symmetry": "B1u (∥ c)", "relative_intensity": 60, "raman_active": false, "kinetic_energy": "O 87%", "motion": "stretches Ti–O"}, {"frequency_cm-1": 633, "symmetry": "B3u (∥ a)", "relative_intensity": 39, "raman_active": false, "kinetic_energy": "O 80%, Ti 20%", "motion": "stretches Ti–O"}, {"frequency_cm-1": 643, "symmetry": "B3g", "relative_intensity": null, "raman_active": true, "kinetic_energy": "O 95%", "motion": "stretches Ti–O"}, {"frequency_cm-1": 643, "symmetry": "B2u (∥ b)", "relative_intensity": 41, "raman_active": false, "kinetic_energy": "O 95%", "motion": "stretches Ti–O"}, {"frequency_cm-1": 648, "symmetry": "B1g", "relative_intensity": null, "raman_active": true, "kinetic_energy": "O 95%", "motion": "stretches Ti–O"}, {"frequency_cm-1": 648, "symmetry": "Au", "relative_intensity": null, "raman_active": false, "kinetic_energy": "O 95%", "motion": "stretches Ti–O"}, {"frequency_cm-1": 672, "symmetry": "B2g", "relative_intensity": null, "raman_active": true, "kinetic_energy": "O 86%", "motion": "stretches Ti–O"}, {"frequency_cm-1": 686, "symmetry": "Ag", "relative_intensity": null, "raman_active": true, "kinetic_energy": "O 82%, Ti 18%", "motion": "stretches Ti–O"}, {"frequency_cm-1": 711, "symmetry": "B1u (∥ c)", "relative_intensity": 0, "raman_active": false, "kinetic_energy": "O 98%", "motion": "stretches Ti–O"}, {"frequency_cm-1": 723, "symmetry": "B3u (∥ a)", "relative_intensity": 3, "raman_active": false, "kinetic_energy": "O 86%", "motion": "stretches Ti–O"}, {"frequency_cm-1": 725, "symmetry": "B2g", "relative_intensity": null, "raman_active": true, "kinetic_energy": "O 81%, Ti 18%", "motion": "stretches Ti–O"}, {"frequency_cm-1": 804, "symmetry": "Ag", "relative_intensity": null, "raman_active": true, "kinetic_energy": "O 84%, Ti 16%", "motion": "stretches Ti–O"}, {"frequency_cm-1": 833, "symmetry": "B3u (∥ a)", "relative_intensity": 37, "raman_active": false, "kinetic_energy": "O 78%, Ti 22%", "motion": "stretches Ti–O"}, {"frequency_cm-1": 841, "symmetry": "B2g", "relative_intensity": null, "raman_active": true, "kinetic_energy": "O 77%, Ti 23%", "motion": "stretches Ti–O"}, {"frequency_cm-1": 865, "symmetry": "B1u (∥ c)", "relative_intensity": 3, "raman_active": false, "kinetic_energy": "O 76%, Ti 24%", "motion": "stretches Ti–O"}]}, "ground_state": {"method": "r²SCAN", "program": "dft", "energy_above_hull_meV_per_atom": 0, "magnetic_order": "none"}, "notes_on_the_results": {"notes": ["The Born charges, as means over directions and each element's atoms, are 3.83 for Lu, 4.49 for Ti and −2.43 for O. A line's dipole needn't follow from the mean Born charges, since their principal values run from −3.94 to −1.10 for O.", "The remaining notes are on the crystal's structure and ground state.", "Learned potentials relaxed some other structures of this formula and put them higher, and DFT didn't calculate them, so one may still be lower."]}, "run_times": {"this_property": ["r²SCAN DFPT Γ-point phonons, permittivity and Born charges with their ground state (32 atoms, 24 k-points, further k-points of its own for the field's response): 2.6 min on 16 vCPUs (AMD EPYC)."]}}